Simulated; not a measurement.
{"formula": "LaRh2Zn4", "space_group": "P4_2/mnm", "property": "relaxed structure and formation energy", "method": {"name": "r²SCAN", "program": "dft", "known_error": "On alloys and other crystals with few anions or none in our tests, it missed measured formation enthalpies by 0.05 eV per atom and volumes by 1.5% on average. Its competing phases and elements may have used any of our builds. Put on one zero, their energies agreed within 0.13 meV per atom in nine of ten, but about one magnetic run in fifty ended in another state."}, "notes": ["A learned potential took the relaxation's first steps, and DFT finished it. No distortion of lower symmetry was looked for, except any that an order of spins or orbitals brings, so the crystal may be unstable against one.", "The hull is built from a list of measured and predicted phases of these elements, in the same method. Most of those were relaxed by a learned potential and then loosely by DFT, which in a few left the potential's cell as it was.", "In our tests the cohesive energies of 22 transition metals missed by 0.4 eV per atom on average, and a compound carries its elements' errors in proportion.", "The states at the Fermi level are averaged over about 0.1 eV.", "The formation energy is relative to double hcp La, fcc Rh and hcp Zn.", "Our list of phases has no other structure of this formula, so none was compared."], "values": {"formation_energy_eV_per_atom": -0.542, "energy_above_hull_meV_per_atom": 40, "cohesive_energy_eV_per_atom": 3.5, "band_gap_eV": 0.0, "states_at_fermi_level_per_eV_per_atom": 0.35, "unenhanced_sommerfeld_coefficient_mJ_per_K2_per_mol_of_atoms": 0.83, "density_g_per_cm3": 8.48, "volume_Å3_per_atom": 16.96, "magnetic_order": "none", "dimensions_of_bonding": 3, "is_polar": false, "nearest_neighbours_Å": {"Rh–Zn": 2.56, "La–Rh": 3.06}, "neighbours": {"La": "6 Rh (4 at 3.06 and 2 at 3.13 Å), 12 Zn (4 at 3.32 and 8 at 3.45 Å) and 2 La at 4.03 Å", "Rh": "6 Zn (4 at 2.56 and 2 at 2.58 Å) and 3 La (2 at 3.06 and 1 at 3.13 Å)", "Zn": "3 Rh (2 at 2.56 and 1 at 2.58 Å), 6 Zn (1 at 2.67, 4 at 2.76 and 1 at 2.82 Å) and 3 La (1 at 3.32 and 2 at 3.45 Å)"}, "lowest_mixture_of_other_formulas": [{"formula": "LaRh2Zn3", "space_group": "P6/mmm", "share_of_atoms": 0.783, "formation_energy_eV_per_atom": -0.65, "structure_is_from": "our own calculations"}, {"formula": "La2Zn17", "space_group": "R-3m", "share_of_atoms": 0.118, "formation_energy_eV_per_atom": -0.298, "structure_is_from": "the Materials Project"}, {"formula": "RhZn3", "space_group": "I4/mmm", "share_of_atoms": 0.099, "formation_energy_eV_per_atom": -0.386, "structure_is_from": "Alexandria"}], "energy_above_that_mixture_meV_per_atom": 40}, "structure": {"cell": {"a": 7.672, "c": 4.034}, "sites": [["La", "2a", 0, 0, 0], ["Rh", "4f", 0.2884, 0.2884, 0], ["Zn", "8i", 0.1468, 0.5929, 0]], "relaxed_in": "r²SCAN", "before_relaxation": {"source": "a calculated one from the Alexandria database", "space_group": "P4_2/mnm", "cell": {"a": 7.741, "c": 4.094}, "sites": [["La", "2a", 0, 0, 0], ["Rh", "4f", 0.2857, 0.2857, 0], ["Zn", "8i", 0.1499, 0.5918, 0]]}}, "notes_on_the_results": {"notes": ["No lower state came from starting with parallel spins."]}, "run_times": {"relaxation_and_ground_state": ["The learned potential PET-MAD, first guess at the structure, which DFT may not use (14 atoms): 14 s on 4 vCPUs (AMD EPYC).", "r²SCAN single point, 5 runs (14 atoms): from 8 s (160 k-points, light settings) to 16 s (384 k-points) on 4 vCPUs (AMD EPYC), summing to 63 s.", "r²SCAN relaxation (14 atoms, 160 k-points, 7 steps): 20 s on 16 vCPUs (Intel Xeon).", "r²SCAN single point with band energies (14 atoms, 180 k-points, bands at 118 k-points): 8 s on 16 vCPUs (AMD EPYC).", "Together these used 13 vCPU-minutes."]}}